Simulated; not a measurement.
{"material": "amorphous SiO₂/largely crystalline HfO₂ with an oxide layer of 75% Sn and 25% Al", "family": "dipole layers between amorphous silica and largely crystalline hafnia", "design": {"dopant": "Sn", "codopant": "Al", "share": 25}, "added_cations_1e14_per_cm2": {"Al": 1.81, "Sn": 5.44}, "method": "Learned potentials made this structure. NEP89 quenched the two films, and PET-MAD relaxed them, and then, with every mass set to 25 u, melted the middle of the stack at 5000 K, held it at 3200 K for 4.5 ps, cooled it to 1400 K in 9 ps and then to 100 K, and relaxed it. r²SCAN at 500 eV (PAW, Γ point, dipole correction) then relaxed it for up to 12 steps, towards 0.12 eV/Å. Atoms tagged 0 stayed where the potentials put them, and those tagged 2 moved as one body. The undoped stacks' and crystalline oxides' values were calculated beforehand in the DFT code, with the same PAW files. A threshold shift is the vacuum step of a blank, which is the same stack with a layer of HfO₂, less this stack's.", "check_against_measurements": "This method missed its check: for six elements, differences between mean shifts were 0.32 V off, where 0.25 was allowed and predicting no change gives 0.44. That supports a large change's direction, and not its size. The other quantities are unchecked. Measured with Al alone, in other stacks: +40 mV for each 10¹⁴/cm² (Suarez-Segovia et al., IEEE Electron Device Letters), and +0.12 V for 0.56 nm of its oxide (Zheng et al., IEEE Transactions on Electron Devices, 2022). No measured shift was compared for Sn.", "limits": "There is no silicon channel, gate metal or fixed charge, and the layer was put at the interface by hand. The potentials have no explicit long-range electrostatics. PET-MAD's energies favour large dipoles more than r²SCAN's do, so it probably exaggerates differences between layers. The slab's free faces can set its gap. The melt's height is fixed by an assumed volume for each oxide, which the added thickness mostly repeats.", "note": "This is one small glass. Its step scatters from glass to glass by 0.6 to 1.2 V, depending on the layer, so only the mean of many is a prediction. A state's shares are as the DFT code divides it among the atoms, and another division would give other shares.", "zero_of_the_shifts": "The blank only adds HfO₂ to HfO₂, which should shift nothing, yet its vacuum step lies 0.26 ± 0.05 V from that of the stack with no layer, for an unknown cause. So the zero of these shifts is unsure by about that much, and those from the blank were mostly more negative than the measured ones.", "threshold_shift_of_all_cells_V": {"mean": 0.015, "standard_error": 0.067, "cells": 117, "mean_from_the_stack_with_no_layer": 0.282}, "r2SCAN": {"vacuum_step_hafnia_less_silica_eV": -2.058, "slab_gap_eV": 3.029, "highest_filled_state_shares": {"Si": 0.01, "O": 0.96, "Hf": 0.01, "Sn": 0.02, "Al": 0.01}, "lowest_empty_state_shares": {"Si": 0.02, "O": 0.59, "Hf": 0.06, "Sn": 0.32, "Al": 0.01}, "threshold_shift_V": 0.518, "largest_force_left_eV_per_angstrom": 0.108, "dopants": {"Al": {"effective_coordination_number": 4.34, "oxygen_bond_angstrom": 1.803, "share_of_its_oxygens_on_Si": 0.43, "share_of_its_oxygens_on_Hf": 0.14}, "Sn": {"effective_coordination_number": 4.74, "oxygen_bond_angstrom": 2.026, "share_of_its_oxygens_on_Si": 0.32, "share_of_its_oxygens_on_Hf": 0.52}}, "Si_O_Si_bridges": 43, "oxygens_on_one_Si": 12, "O_O_bonds": 0}, "structure_from_the_learned_potentials": {"cell_angstrom": [10.5, 10.5, 30.0], "elements": "Si O Si O O O O Si Si Si O Si Si O O O O O Si O O O Si Si O O Si O O Si Si O Si O O O O O Si O O Si O O O O O Si Si O O O O Si Si O O O O O O Si Si O O O O Si O Si O O O Hf Hf O Hf Hf O Hf Hf O O O O O O O O O Hf Hf Hf O O O O O O O Hf Hf Hf Hf O O O O Hf O O O Hf O O Hf O O O O O Hf O O O O O Hf O O O O Hf O Hf Hf Hf Hf O O O O O Hf O O Sn O O O O O O Al Sn Sn O O O O Sn O O Al O Sn Sn", "tags": "11111001000011011001110101010110000100111000010100101100000111001011101122211121121121111122211112121112121211111212221211212212111211111211122111111111111111111111111", "positions_angstrom": [[8.808, 6.133, 9.5], [9.449, 8.631, 12.492], [10.35, 3.818, 10.192], [3.218, 0.932, 12.405], [7.598, 0.777, 10.482], [4.228, 0.771, 6.426], [3.615, 0.023, 8.78], [1.635, 4.888, 12.348], [8.544, 1.323, 6.542], [1.654, 8.799, 7.046], [7.317, 7.693, 6.523], [6.32, 3.353, 6.578], [8.18, 2.169, 11.172], [8.45, 2.234, 12.758], [10.498, 6.438, 8.967], [5.158, 5.504, 13.926], [7.098, 3.246, 10.62], [3.289, 8.769, 6.877], [4.272, 9.977, 7.395], [8.62, 6.893, 10.859], [1.449, 8.876, 11.318], [5.37, 4.483, 17.931], [1.027, 1.058, 6.257], [5.775, 3.095, 9.679], [3.034, 5.487, 8.443], [4.868, 2.026, 10.569], [7.544, 6.204, 7.165], [9.06, 4.541, 9.496], [8.376, 9.32, 8.406], [6.064, 0.725, 14.546], [4.216, 4.238, 14.084], [3.107, 3.1, 7.552], [0.102, 6.146, 7.387], [7.594, 2.522, 5.993], [7.888, 10.376, 6.126], [0.474, 0.294, 12.6], [9.104, 5.886, 6.858], [1.35, 9.315, 8.587], [1.688, 1.227, 11.96], [9.794, 10.104, 10.267], [0.231, 4.671, 11.517], [2.081, 4.222, 8.087], [1.308, 1.248, 7.862], [0.946, 4.78, 7.08], [2.177, 1.953, 5.479], [9.679, 2.387, 10.541], [8.712, 1.345, 8.186], [4.623, 1.747, 12.168], [7.343, 9.203, 7.126], [6.665, 4.953, 6.585], [10.388, 4.15, 16.787], [1.139, 9.95, 5.999], [5.741, 0.88, 12.939], [3.702, 5.46, 9.987], [8.544, 0.18, 9.31], [5.803, 9.532, 7.518], [6.145, 2.661, 8.056], [0.892, 7.412, 6.737], [7.179, 6.339, 8.744], [9.104, 2.007, 15.522], [1.187, 3.638, 9.313], [10.471, 9.523, 11.622], [2.012, 0.276, 8.974], [4.918, 3.121, 5.741], [2.814, 4.751, 11.183], [10.025, 1.533, 5.897], [1.716, 1.004, 10.366], [8.409, 7.36, 12.39], [5.02, 4.536, 9.752], [3.613, 2.255, 6.252], [3.912, 6.98, 10.565], [4.57, 3.144, 12.976], [1.998, 9.586, 22.672], [9.004, 7.915, 23.803], [0.265, 5.478, 22.194], [0.228, 6.128, 20.264], [8.99, 2.546, 21.538], [1.701, 4.159, 15.708], [9.014, 4.489, 22.7], [3.873, 5.973, 18.046], [5.625, 8.035, 20.076], [7.255, 6.67, 23.93], [3.651, 6.338, 20.04], [7.19, 1.034, 21.338], [5.502, 1.522, 23.377], [7.872, 9.871, 17.688], [5.432, 9.816, 18.954], [7.322, 6.241, 20.25], [3.514, 7.395, 16.532], [9.034, 7.822, 15.566], [3.745, 0.187, 23.21], [7.246, 0.186, 23.221], [5.502, 7.923, 23.796], [3.799, 8.923, 20.566], [3.757, 3.619, 21.153], [8.771, 6.148, 13.386], [5.37, 1.858, 19.455], [3.757, 9.109, 24.513], [1.692, 7.148, 18.398], [9.005, 1.519, 23.393], [0.452, 0.454, 19.434], [5.211, 2.585, 17.105], [3.784, 0.404, 19.484], [3.765, 5.481, 22.193], [5.724, 6.992, 18.361], [2.004, 1.523, 23.375], [2.265, 4.726, 17.673], [1.993, 7.016, 21.996], [7.284, 5.439, 18.223], [3.874, 1.061, 21.429], [9.042, 1.438, 19.496], [7.153, 2.098, 17.73], [2.019, 2.613, 21.617], [5.515, 4.495, 22.69], [0.719, 6.337, 16.126], [0.244, 0.185, 23.22], [5.495, 7.015, 21.99], [3.754, 6.668, 23.933], [5.945, 2.152, 15.336], [0.25, 9.105, 24.521], [5.949, 7.904, 15.39], [7.115, 0.514, 19.175], [7.244, 9.108, 24.521], [7.453, 8.956, 20.239], [2.014, 4.493, 22.691], [0.255, 6.664, 23.939], [7.261, 3.568, 21.134], [7.27, 5.479, 22.192], [0.253, 3.537, 21.159], [0.115, 4.392, 14.295], [1.499, 6.481, 12.736], [5.503, 9.588, 22.661], [9.307, 5.891, 15.237], [0.111, 8.943, 20.173], [0.238, 5.501, 18.279], [8.999, 7.702, 20.082], [5.509, 2.585, 21.549], [2.001, 7.918, 23.801], [8.887, 4.203, 18.72], [3.567, 1.321, 17.462], [0.19, 1.009, 21.412], [9.007, 7.012, 21.995], [8.998, 9.582, 22.675], [2.042, 8.034, 20.172], [9.096, 6.787, 18.271], [4.995, 10.313, 15.353], [1.82, 0.698, 16.527], [0.441, 9.735, 17.01], [2.051, 1.659, 19.829], [4.1, 8.06, 13.572], [6.872, 7.718, 12.673], [2.549, 9.519, 15.508], [2.158, 9.794, 18.912], [4.238, 8.738, 15.356], [2.828, 7.716, 12.057], [1.519, 8.115, 16.592], [7.488, 10.454, 14.62], [1.481, 2.194, 15.263], [1.199, 2.652, 12.564], [3.908, 3.82, 15.665], [10.074, 2.47, 13.89], [2.584, 4.56, 13.781], [7.761, 5.285, 16.326], [5.701, 7.14, 13.78], [0.458, 1.659, 17.785], [9.148, 2.572, 17.427], [7.584, 9.037, 15.949]]}, "structure_after_r2SCAN": {"cell_angstrom": [10.5, 10.5, 30.0], "elements": "Si O Si O O O O Si Si Si O Si Si O O O O O Si O O O Si Si O O Si O O Si Si O Si O O O O O Si O O Si O O O O O Si Si O O O O Si Si O O O O O O Si Si O O O O Si O Si O O O Hf Hf O Hf Hf O Hf Hf O O O O O O O O O Hf Hf Hf O O O O O O O Hf Hf Hf Hf O O O O Hf O O O Hf O O Hf O O O O O Hf O O O O O Hf O O O O Hf O Hf Hf Hf Hf O O O O O Hf O O Sn O O O O O O Al Sn Sn O O O O Sn O O Al O Sn Sn", "tags": "11111001000011011001110101010110000100111000010100101100000111001011101122211121121121111122211112121112121211111212221211212212111211111211122111111111111111111111111", "positions_angstrom": [[8.815, 6.156, 9.451], [9.481, 8.716, 12.495], [10.298, 3.841, 10.1], [3.258, 0.958, 12.378], [7.586, 0.782, 10.462], [4.228, 0.771, 6.426], [3.615, 0.023, 8.78], [1.477, 4.785, 12.354], [8.544, 1.323, 6.542], [1.654, 8.799, 7.046], [7.317, 7.693, 6.523], [6.32, 3.353, 6.578], [8.15, 2.196, 11.113], [8.442, 2.284, 12.695], [10.498, 6.438, 8.967], [5.305, 5.476, 13.721], [7.053, 3.264, 10.602], [3.289, 8.769, 6.877], [4.272, 9.977, 7.395], [8.692, 7.069, 10.718], [1.488, 9.008, 11.438], [5.496, 4.408, 17.666], [1.027, 1.058, 6.257], [5.747, 3.114, 9.638], [3.034, 5.487, 8.443], [4.838, 1.996, 10.447], [7.544, 6.204, 7.165], [8.999, 4.551, 9.404], [8.376, 9.32, 8.406], [6.143, 0.654, 14.324], [4.323, 4.251, 13.899], [3.107, 3.1, 7.552], [0.102, 6.146, 7.387], [7.594, 2.522, 5.993], [7.888, 10.376, 6.126], [0.473, 0.491, 12.58], [9.104, 5.886, 6.858], [1.35, 9.315, 8.587], [1.776, 1.322, 11.888], [9.819, 10.16, 10.268], [0.13, 4.739, 11.385], [2.081, 4.222, 8.087], [1.308, 1.248, 7.862], [0.946, 4.78, 7.08], [2.177, 1.953, 5.479], [9.647, 2.409, 10.484], [8.712, 1.345, 8.186], [4.669, 1.725, 12.042], [7.343, 9.203, 7.126], [6.665, 4.953, 6.585], [10.44, 4.101, 16.416], [1.139, 9.95, 5.999], [5.808, 0.829, 12.731], [3.656, 5.451, 9.993], [8.544, 0.18, 9.31], [5.803, 9.532, 7.518], [6.145, 2.661, 8.056], [0.892, 7.412, 6.737], [7.179, 6.339, 8.744], [9.239, 1.865, 15.29], [1.16, 3.611, 9.273], [10.49, 9.623, 11.632], [2.012, 0.276, 8.974], [4.918, 3.121, 5.741], [2.714, 4.795, 11.156], [10.025, 1.533, 5.897], [1.724, 1.025, 10.336], [8.446, 7.453, 12.25], [4.986, 4.54, 9.768], [3.613, 2.255, 6.252], [3.884, 6.986, 10.531], [4.651, 3.132, 12.819], [2.095, 9.497, 22.293], [9.101, 7.826, 23.423], [0.362, 5.389, 21.815], [0.317, 6.068, 19.909], [9.094, 2.471, 21.166], [1.829, 4.093, 15.483], [9.11, 4.399, 22.32], [4.001, 5.887, 17.698], [5.722, 7.961, 19.713], [7.352, 6.58, 23.551], [3.75, 6.265, 19.667], [7.287, 0.955, 20.959], [5.599, 1.433, 22.997], [8.034, 9.756, 17.415], [5.542, 9.741, 18.587], [7.418, 6.177, 19.889], [3.588, 7.367, 16.272], [9.215, 7.774, 15.298], [3.842, 0.098, 22.83], [7.343, 0.097, 22.842], [5.598, 7.834, 23.417], [3.894, 8.847, 20.193], [3.855, 3.539, 20.772], [8.744, 6.148, 13.149], [5.444, 1.78, 19.075], [3.853, 9.02, 24.133], [1.722, 7.098, 18.06], [9.102, 1.429, 23.013], [0.552, 0.374, 19.06], [5.296, 2.512, 16.845], [3.875, 0.311, 19.117], [3.862, 5.392, 21.813], [5.834, 6.921, 18.001], [2.1, 1.433, 22.995], [2.333, 4.657, 17.425], [2.09, 6.927, 21.616], [7.385, 5.364, 17.886], [3.982, 0.981, 21.059], [9.157, 1.387, 19.126], [7.264, 2.027, 17.424], [2.119, 2.526, 21.248], [5.612, 4.406, 22.31], [0.829, 6.256, 15.825], [0.34, 0.095, 22.84], [5.592, 6.926, 21.611], [3.851, 6.578, 23.554], [6.029, 2.09, 15.086], [0.347, 9.015, 24.142], [6.039, 7.859, 15.17], [7.213, 0.432, 18.828], [7.341, 9.018, 24.142], [7.537, 8.885, 19.919], [2.111, 4.403, 22.312], [0.352, 6.575, 23.56], [7.354, 3.487, 20.754], [7.366, 5.39, 21.813], [0.356, 3.459, 20.775], [0.294, 4.374, 13.921], [1.389, 6.443, 12.737], [5.6, 9.498, 22.281], [9.418, 5.834, 14.926], [0.201, 8.878, 19.824], [0.316, 5.432, 17.951], [9.087, 7.648, 19.718], [5.604, 2.502, 21.18], [2.097, 7.829, 23.422], [9.0, 4.143, 18.412], [3.63, 1.252, 17.129], [0.274, 0.928, 21.039], [9.104, 6.922, 21.615], [9.095, 9.493, 22.296], [2.123, 7.964, 19.812], [9.182, 6.726, 17.922], [5.052, 10.262, 15.123], [1.895, 0.628, 16.186], [0.5, 9.698, 16.705], [2.153, 1.557, 19.481], [4.139, 7.981, 13.394], [6.916, 7.834, 12.506], [2.596, 9.453, 15.19], [2.256, 9.708, 18.533], [4.309, 8.684, 15.11], [2.736, 7.611, 12.002], [1.559, 8.065, 16.276], [7.568, 10.388, 14.396], [1.58, 2.141, 14.93], [1.316, 2.804, 12.342], [4.041, 3.812, 15.491], [10.165, 2.377, 13.667], [2.706, 4.608, 13.672], [7.869, 5.219, 16.002], [5.757, 7.127, 13.548], [0.605, 1.642, 17.459], [9.256, 2.505, 17.149], [7.71, 8.935, 15.673]]}, "run_times": ["melt and quench of 2 cells with the learned potential PET-MAD, 64 runs (167 atoms): 3,048 to 6,376 s each on 4 vCPUs (AMD EPYC, Intel Xeon).", "r²SCAN relaxation, 128 runs (167 atoms): 121 to 1,069 s each on 16 vCPUs (AMD EPYC, Intel Xeon).", "HSE06 single point, 2 runs (167 atoms): 649 to 962 s each on 16 vCPUs (Intel Xeon)."]}